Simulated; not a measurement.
{"formula": "NbCrB", "space_group": "Pnma", "property": "optical response and colour of a metal", "method": {"name": "r²SCAN", "program": "dft", "known_error": "In our tests on 21 metals, its reflectance near 633 nm missed the measured one by 4 percentage points in the median, but by 19 to 28 in copper, TiN and AuAl₂, and in an earlier test by 38 in VN."}, "notes": ["The spectrum is that of independent particles, without local fields or spin–orbit coupling. The free electrons' damping isn't calculated, but taken as 0.1 eV. The transitions between bands are smeared by 0.1 eV, and their lifetimes, which would smooth peaks and dips, are left out.", "A reflectance is a flat surface's at normal incidence, and the colour is that of its mirror reflection in daylight. They and ε are means over polarisations. The film is free-standing and has that mean ε, and the sunlight is AM1.5G. The sphere is far smaller than the wavelength, and a value for a range is a mean over photon energy.", "The lowest plasmon is taken as the first energy at which ε₁ rises through zero with an ε₂ under 2, or under 5 if that zero is sharp. The strongest peak of energy loss can lie far higher. Over 8 eV ε₁ often grazes zero, so the plasmon can be many eV wide, and another zero could have counted. Its energy hasn't been tested against measurement.", "The remaining notes are on the crystal's structure and ground state.", "r²SCAN puts the magnetic metals Cr, Fe and Co too low in energy beside many of their compounds, so one that has been made can seem unstable, most of all where that element is among its competing phases."], "values": {"unscreened_plasma_energy_of_free_electrons_eV": 3.35, "least_unscreened_plasma_energy_over_polarisations_eV": 2.93, "polarisation_of_plasmon_and_onset": "along a", "lowest_plasmon_eV": 22.46, "interband_onset_eV": null, "reflectance_percent": {"450 nm": 53, "550 nm": 55, "633 nm": 54, "650 nm": 55}, "permittivity_at_633_nm": {"ε1": 6.9, "ε2": 26}, "interband_ε2": {"0.5 eV": 71, "0.75 eV": 51, "1 eV": 41, "1.25 eV": 33, "1.5 eV": 30, "2 eV": 25, "3 eV": 22, "5 eV": 13}, "colour_CIELAB": {"L*": 79, "a*": -1, "b*": 2, "C*": 2}, "sunlight_absorbed_by_an_opaque_piece_percent": 42, "daylight_through_a_10_nm_film_percent": 17, "width_of_hyperbolic_range_eV": 0.0, "absorption_of_a_small_sphere_in_water_um2_per_um3": {"400 to 700 nm": 10, "700 to 1350 nm": 4.1}, "mean_interband_ε2_from_800_to_2500_nm": 43}, "structure": {"cell": {"a": 6.016, "b": 3.14, "c": 7.269}, "sites": [["Nb", "4c", 0.0374, 0.25, 0.1711], ["Cr", "4c", 0.1323, 0.25, 0.5561], ["B", "4c", 0.2622, 0.25, 0.8629]], "relaxed_in": "r²SCAN", "starting_structure": "a calculated one from the Open Quantum Materials Database"}, "ground_state": {"method": "r²SCAN", "program": "dft", "energy_above_hull_meV_per_atom": 86, "magnetic_order": "none"}, "notes_on_the_results": {"notes": ["The free electrons' plasma energy is 3.35 eV (3.6 along a, 2.9 along b and 3.5 along c). The plasmon is given for light polarised along a, where the crystal conducts best. That polarisation's ε₁ first rises through zero at 1.20 eV, but with an ε₂ of 38 that is too damped to count as a plasmon. The lowest zero that is sharp, or has little loss, is the plasmon at 22.46 eV.", "For light polarised along a, the ε₂ of the transitions between bands is already over 1 at 0.3 eV, the lowest energy that is looked at, so no onset is given. A clear window, in which it stays under 1 just above the plasmon, is looked for only where the plasmon lies under 5 eV.", "The absorption of a small sphere of it in water has no strong, clear peak between 0.5 and 5 eV, but rises to 42 μm² per μm³ by 5 eV. The sphere's plasmon needs ε₁ near −3.5 and a small ε₂.", "From 3.39 eV to 4.02 eV, ε₁ is negative for one polarisation and positive for another, and that is the widest of several such stretches. But to count as hyperbolic it has to be larger in size than ε₂ in both, and no such range is 0.05 eV wide. Within that stretch it comes nearest at 3.48 eV, where ε is 0.62 + 19i along a, −2.6 + 24i along b and 1.0 + 18i along c."]}, "run_times": {"this_property": ["r²SCAN single point with independent-particle optics (12 atoms, 420 k-points, 210-point k-mesh for the optics, 148 bands, k·p interpolation between the k-points): 77 s on 4 vCPUs (AMD EPYC)."]}}